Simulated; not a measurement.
{"property": "hyperfine couplings of a paramagnetic defect, as ESR and ENDOR would see them", "host": "zinc-blende GaAs", "formula": "GaAs", "defect": "N on a site of As next to a vacancy of As", "symbol": "N_As–v_As", "charge": 0, "spin_S": "1/2", "method": "Every coupling is calculated by DFT, and not measured, in the plane-wave PAW program VASP 6.6.1 (a patched build), with the tensors as in Szász, Hornos, Marsman and Gali (Phys. Rev. B 88, 075202). Each is under its method's name: the screened hybrid HSE06; DD-PBE0, an unscreened hybrid with a share of 1/ε∞ = 0.086 of exact exchange (with ε∞ from r²SCAN in our DFT code); the meta-GGA r²SCAN; or the GGA PBEsol. With less exact exchange a trapped carrier tends to spread further. The cell has 216 sites, on r²SCAN's lattice from our DFT code, with one mean-value k-point, a cutoff of 400 eV and the PAW files As_GW, Ga_GW and N. The starting structure and the spin came from an earlier search over sites, shapes and spins, in r²SCAN and HSE06 in our DFT code. HSE06 relaxed it at that spin, aiming at forces under 0.05 eV/Å. Each method was then made self-consistent at that one structure and spin, from HSE06's orbitals. To show the one k-point's error, which is probably smaller in the hybrids, PBEsol was also run on a 2×2×2 Monkhorst–Pack mesh. The contact term includes VASP's perturbative term for the core's polarisation at N, which VASP finds with a GGA's potential in every method. It leaves out the frozen core's polarisation at As and Ga. No quadrupole coupling is given for Ga, as the field gradient there depends too much on the PAW file or on spin–orbit coupling. The calculation is scalar-relativistic, with no spin–orbit coupling, and so has no g shift and no orbital term. It has no vibrations either. Nuclear spins, moments and abundances are from EasySpin's table, after Stone (IAEA INDC(NDS)-0658 and 0650).", "lab_check": "For nuclei other than transition-metal guests' own, the method passed its check against 73 measured couplings of 45 centres: HSE06's median error in a coupling's size was 7%, with 65 within 30%. DD-PBE0's was 7%, r²SCAN's 10% and PBEsol's 19%. HSE06's median error in 16 measured quadrupole couplings' sizes was 8%, and 58 of 71 centres had the point group of their source's model. Signs weren't checked, and many of the measured values were read from abstracts or from others' tables. Another 8 measured centres have no finished calculation.", "known_error": "In tests in HSE06 on a few centres, the largest coupling of the atom with the most spin changed by up to 7% in a cell twice as large (5 centres, in SiC, AlN, Si₃N₄ and HfO₂), by up to 3% with a higher cutoff and finer grids (9 centres), and by under 1% when relaxed further (10). In the first two of those tests, weaker couplings changed by up to 11% and 6%. All of those were at the Γ point. For five more centres in smaller cells of InGaZnO₄, In₂O₃ and ZnO, three of them at a mean-value point, the higher cutoff and finer grids changed none by over 4%. In narrower gaps the spin reaches further, and the errors are larger: for Se⁺ in Si, in PBEsol, 512 sites on a mesh changed the nearest Si's coupling by about 20%, and a weaker one by over a factor of two. Each PAW file was tested on a few small radicals or free ions, against all-electron X2C in PySCF in the same functional, with the coupling's operator by our own code. Each isotope below has VASP's error in a for the worst test with s-like spin, and for the worst with pure p or d spin, whose a comes from polarisation alone, where there was such a test. Those errors are percentages of the all-electron HSE06 value, and a positive one lies on the side away from zero. With p or d spin, much of r²SCAN's and PBEsol's difference from HSE06 in a is this error in the core's treatment, so b and the atoms' spins compare the functionals more fairly. The field gradients weren't tested in that way. Quadrupole couplings of B, Zn, Ga, Ge and In may be somewhat off. Searching 61 defects again, with three times the random moves, found a lower state at 7 of their 183 stable charges (4%).", "definitions": "Couplings are for H = S·A·I, with the state's whole spin S, and include the sign of the isotope's magnetic moment. The isotropic part a is the contact term. The axial part b is half of the dipolar principal value of largest size, so an axial tensor has a + 2b along its axis and a − b across it. At g = 2, 28.0 MHz splits a line by 1 mT. Vzz is the electric field gradient's principal value of largest size, and η is |Vxx − Vyy|/|Vzz|. In the methods other than HSE06, b and Vzz are from the principal values whose axes lie nearest to HSE06's. An atom's spin is the net spin, in electrons, of all the space that is nearer to it than to any other atom, so a vacancy's is shared among its neighbours. The parts by angular momentum are those within its PAW sphere, which misses much of a diffuse orbital and can take in some of a neighbour's. Places are in Å from the defect's middle. They and the axes are in the Cartesian frame of the primitive cell below. A small v is a vacancy.", "notes": ["In the search this charge was never the lowest, at any Fermi level in the gap, so it would be seen only out of equilibrium, as after light or irradiation."], "structure_in_HSE06": {"in_words": "One N lies on a 4-fold site of As, with 4 Ga at 2.04 to 2.07 Å. A 4-fold site of As is empty, 4.13 Å from the N. Of the host's other atoms, these have drawn together: Ga–Ga from 4.01 to 2.90 Å.", "atoms_as_element_x_y_z_spin": ["N 1.46 -1.46 -0.01 0.08", "Ga -0.45 2.74 -0.96 0.02", "Ga 0.23 -2.62 -1.16 0.00", "Ga 2.62 -2.62 1.21 0.01", "Ga -2.54 2.85 1.05 0.04", "Ga 2.56 -0.19 -1.19 0.00", "Ga 0.22 -0.20 1.07 0.41", "Ga -3.05 -0.14 -1.58 0.01"]}, "spin_on_all_atoms_by_element": {"HSE06": {"As": 0.29, "Ga": 0.63, "N": 0.08}, "DD-PBE0": {"As": 0.32, "Ga": 0.61, "N": 0.08}, "r²SCAN": {"As": 0.31, "Ga": 0.61, "N": 0.08}, "PBEsol": {"As": 0.33, "Ga": 0.59, "N": 0.07}, "PBEsol on the mesh": {"As": 0.34, "Ga": 0.58, "N": 0.07}}, "isotopes": {"¹⁴N": {"I": "1", "γ/2π_MHz/T": 3.078, "Q_barn": 0.02044, "natural_abundance_percent": 99.632, "tests_on_radicals": {"with s-like spin": {"all_electron_a_in_HSE06_MHz": 127, "VASP's_error_percent": {"HSE06": 2, "r²SCAN": 13, "PBEsol": 5}}, "with pure p spin": {"all_electron_a_in_HSE06_MHz": 26.2, "VASP's_error_percent": {"HSE06": 6, "r²SCAN": 67, "PBEsol": 22}}, "VASP's_error_in_b_in_HSE06_percent": 3}}, "⁶⁹Ga": {"I": "3/2", "γ/2π_MHz/T": 10.248, "Q_barn": 0.171, "natural_abundance_percent": 60.108, "tests_on_radicals": {"with s-like spin": {"all_electron_a_in_HSE06_MHz": 1783, "VASP's_error_percent": {"HSE06": 1, "r²SCAN": -4, "PBEsol": 1}}, "with pure p spin": {"all_electron_a_in_HSE06_MHz": -310, "VASP's_error_percent": {"HSE06": 6, "r²SCAN": 39, "PBEsol": 2}}, "VASP's_error_in_b_in_HSE06_percent": 3}}, "⁷⁵As": {"I": "3/2", "γ/2π_MHz/T": 7.315, "Q_barn": 0.314, "natural_abundance_percent": 100.0, "tests_on_radicals": {"with s-like spin": {"all_electron_a_in_HSE06_MHz": 1127, "VASP's_error_percent": {"HSE06": 2, "r²SCAN": -3, "PBEsol": 3}}, "with pure p spin": {"all_electron_a_in_HSE06_MHz": -25.0, "VASP's_error_percent": {"HSE06": 43, "r²SCAN": 218, "PBEsol": -30}}, "VASP's_error_in_b_in_HSE06_percent": 1}}}, "about_the_shells": "No symmetry was imposed on the runs. The approximate point group has those of the crystal's operations that keep the nearby atoms within 0.07 Å (0.2 Å in a flexible network, if its bonds match), and the main spins and their couplings within 15%, in HSE06 or on a mesh if one was run. Spins and tensors are averaged over it, since the supercell and its k-point often have less symmetry than the defect. Where they split like nuclei by more than that, the group found is too low. A shell is the nuclei of one element that lie about as far from the defect's middle and whose principal values match within about 5% of the largest, by symmetry or by chance. Its values are their mean, and its place, neighbours and axis are those of one of them. Only the defect's own atoms, those with the most spin and the most strongly coupled are given, and none that lies nearly as close to the defect's image in the next cell. The values are for one frozen structure, whose spin can be gathered on fewer atoms than ESR finds. A real centre that hops or tunnels between like distortions shows their average, and one on another of the host's sites may differ.", "approximate_point_group": "C1", "shells": [{"nucleus": "¹⁴N", "count": 1, "role": "the defect's own", "place_Å": "1.46 -1.46 -0.01", "from_the_nearest_atom_with_the_most_spin_Å": 2.07, "neighbours": "4 Ga at 2.04 to 2.07 Å", "spin_on_each_atom": {"HSE06": 0.079, "DD-PBE0": 0.075, "r²SCAN": 0.079, "PBEsol": 0.072, "PBEsol on the mesh": 0.074}, "spin_in_its_sphere_in_HSE06": {"s": 0.012, "p": 0.045}, "isotropic_a_MHz": {"HSE06": 36.6, "DD-PBE0": 36.1, "r²SCAN": 37.1, "PBEsol": 36.1, "PBEsol on the mesh": 34.5}, "core's_part_of_a_in_HSE06_MHz": -2.78, "axial_b_MHz": {"HSE06": 3.23, "DD-PBE0": 3.03, "r²SCAN": 3.23, "PBEsol": 2.72, "PBEsol on the mesh": 2.86}, "principal_values_in_HSE06_MHz": [43.1, 33.4, 33.4], "axis_of_b_in_HSE06": "0.69 -0.69 -0.22", "quadrupole_coupling_eQVzz/h_MHz": {"HSE06": -0.5, "DD-PBE0": -0.49, "r²SCAN": -0.49, "PBEsol": -0.46, "PBEsol on the mesh": -0.42}, "η_in_HSE06": 0.29}, {"nucleus": "⁶⁹Ga", "count": 1, "role": "the one with the most spin in HSE06", "place_Å": "0.22 -0.20 1.07", "neighbours": "1 N at 2.07 Å and 2 As at 2.56 Å", "spin_on_each_atom": {"HSE06": 0.408, "DD-PBE0": 0.37, "r²SCAN": 0.398, "PBEsol": 0.337, "PBEsol on the mesh": 0.32}, "spin_in_its_sphere_in_HSE06": {"s": 0.148, "p": 0.146, "d": 0.006}, "isotropic_a_MHz": {"HSE06": 2354, "DD-PBE0": 2142, "r²SCAN": 2238, "PBEsol": 1966, "PBEsol on the mesh": 1837}, "axial_b_MHz": {"HSE06": 64.1, "DD-PBE0": 57.0, "r²SCAN": 65.6, "PBEsol": 49.8, "PBEsol on the mesh": 48.1}, "principal_values_in_HSE06_MHz": [2482, 2293, 2286], "axis_of_b_in_HSE06": "0.51 -0.52 0.69"}, {"nucleus": "⁶⁹Ga", "count": 1, "place_Å": "-2.54 2.85 1.05", "from_the_nearest_atom_with_the_most_spin_Å": 4.12, "neighbours": "3 As at 2.49 to 2.60 Å and 1 Ga at 2.90 Å", "spin_on_each_atom": {"HSE06": 0.042, "DD-PBE0": 0.038, "r²SCAN": 0.043, "PBEsol": 0.034, "PBEsol on the mesh": 0.047}, "spin_in_its_sphere_in_HSE06": {"s": 0.019, "p": 0.016, "d": 0.001}, "isotropic_a_MHz": {"PBEsol": 251, "PBEsol on the mesh": 355}, "axial_b_MHz": {"HSE06": 7.34, "DD-PBE0": 6.25, "r²SCAN": 8.0, "PBEsol": 5.27, "PBEsol on the mesh": 7.02}, "principal_values_in_HSE06_MHz": [319, 298, 296], "axis_of_b_in_HSE06": "-0.57 0.32 0.76"}, {"nucleus": "⁷⁵As", "count": 1, "place_Å": "1.35 1.37 2.74", "from_the_nearest_atom_with_the_most_spin_Å": 2.56, "neighbours": "4 Ga at 2.44 to 2.56 Å", "spin_on_each_atom": {"HSE06": 0.074, "DD-PBE0": 0.073, "r²SCAN": 0.074, "PBEsol": 0.07, "PBEsol on the mesh": 0.064}, "spin_in_its_sphere_in_HSE06": {"s": 0.008, "p": 0.033, "d": 0.001}, "isotropic_a_MHz": {"HSE06": 176, "DD-PBE0": 164, "r²SCAN": 173, "PBEsol": 159, "PBEsol on the mesh": 136}, "axial_b_MHz": {"HSE06": 22.9, "DD-PBE0": 22.5, "r²SCAN": 23.1, "PBEsol": 21.1, "PBEsol on the mesh": 19.5}, "principal_values_in_HSE06_MHz": [222, 155, 151], "axis_of_b_in_HSE06": "0.56 0.46 0.69", "quadrupole_coupling_eQVzz/h_MHz": {"HSE06": 28.3, "DD-PBE0": 29.2, "r²SCAN": 28.2, "PBEsol": 29.5, "PBEsol on the mesh": 32.0}, "η_in_HSE06": 0.94}, {"nucleus": "⁷⁵As", "count": 1, "place_Å": "-1.35 -1.34 2.73", "from_the_nearest_atom_with_the_most_spin_Å": 2.56, "neighbours": "4 Ga at 2.43 to 2.56 Å", "spin_on_each_atom": {"HSE06": 0.07, "DD-PBE0": 0.069, "r²SCAN": 0.069, "PBEsol": 0.065, "PBEsol on the mesh": 0.063}, "spin_in_its_sphere_in_HSE06": {"s": 0.008, "p": 0.03, "d": 0.001}, "isotropic_a_MHz": {"HSE06": 167, "DD-PBE0": 153, "r²SCAN": 164, "PBEsol": 145, "PBEsol on the mesh": 130}, "axial_b_MHz": {"HSE06": 21.3, "DD-PBE0": 20.9, "r²SCAN": 21.5, "PBEsol": 19.4, "PBEsol on the mesh": 19.3}, "principal_values_in_HSE06_MHz": [209, 147, 144], "axis_of_b_in_HSE06": "-0.48 -0.55 0.68", "quadrupole_coupling_eQVzz/h_MHz": {"HSE06": 24.0, "DD-PBE0": 25.7, "r²SCAN": 24.8, "PBEsol": 26.7, "PBEsol on the mesh": 28.3}, "η_in_HSE06": 0.54}, {"nucleus": "⁶⁹Ga", "count": 1, "place_Å": "2.62 -2.62 1.21", "from_the_nearest_atom_with_the_most_spin_Å": 3.41, "neighbours": "1 N at 2.04 Å and 3 As at 2.49 to 2.50 Å", "spin_on_each_atom": {"HSE06": 0.015, "DD-PBE0": 0.016, "r²SCAN": 0.015, "PBEsol": 0.017, "PBEsol on the mesh": 0.016}, "spin_in_its_sphere_in_HSE06": {"s": 0.006, "p": 0.009, "d": 0.002}, "isotropic_a_MHz": {"HSE06": 89.3, "DD-PBE0": 100, "r²SCAN": 95.2, "PBEsol": 105, "PBEsol on the mesh": 96.2}, "axial_b_MHz": {"HSE06": 4.5, "DD-PBE0": 4.45, "r²SCAN": 4.65, "PBEsol": 4.28, "PBEsol on the mesh": 4.15}, "principal_values_in_HSE06_MHz": [98.3, 85.5, 84.2], "axis_of_b_in_HSE06": "0.39 -0.36 0.85"}, {"nucleus": "⁶⁹Ga", "count": 1, "place_Å": "-0.03 -2.78 4.23", "from_the_nearest_atom_with_the_most_spin_Å": 4.09, "neighbours": "4 As at 2.45 to 2.46 Å", "spin_on_each_atom": {"HSE06": 0.022, "DD-PBE0": 0.022, "r²SCAN": 0.022, "PBEsol": 0.021, "PBEsol on the mesh": 0.02}, "spin_in_its_sphere_in_HSE06": {"s": 0.006, "p": 0.01, "d": 0.003}, "isotropic_a_MHz": {"HSE06": 87.8, "DD-PBE0": 88.1, "r²SCAN": 89.4, "PBEsol": 87.3, "PBEsol on the mesh": 69.2}, "axial_b_MHz": {"HSE06": 4.99, "DD-PBE0": 4.77, "r²SCAN": 5.32, "PBEsol": 4.43, "PBEsol on the mesh": 4.41}, "principal_values_in_HSE06_MHz": [97.8, 83.6, 81.9], "axis_of_b_in_HSE06": "0.78 -0.48 0.41"}, {"nucleus": "⁶⁹Ga", "count": 1, "place_Å": "2.78 0.05 4.23", "from_the_nearest_atom_with_the_most_spin_Å": 4.08, "neighbours": "4 As at 2.45 to 2.46 Å", "spin_on_each_atom": {"HSE06": 0.021, "DD-PBE0": 0.021, "r²SCAN": 0.021, "PBEsol": 0.021, "PBEsol on the mesh": 0.019}, "spin_in_its_sphere_in_HSE06": {"s": 0.005, "p": 0.009, "d": 0.003}, "isotropic_a_MHz": {"HSE06": 76.6, "DD-PBE0": 77.4, "r²SCAN": 78.6, "PBEsol": 77.2, "PBEsol on the mesh": 59.1}, "axial_b_MHz": {"HSE06": 4.94, "DD-PBE0": 4.8, "r²SCAN": 5.24, "PBEsol": 4.55, "PBEsol on the mesh": 4.27}, "principal_values_in_HSE06_MHz": [86.5, 72.5, 70.9], "axis_of_b_in_HSE06": "-0.51 0.76 -0.41"}], "agreement_between_methods": {"about": "Each is against HSE06. The overlap is 1 − Σ|s − s′|/Σ(|s| + |s′|) over all atoms, and is 1 where their spins are the same. The counts and the mean are over the shells above that have a principal value of 5 MHz or more in HSE06, and the mean is of the changes' sizes, in the principal value whose axis lies nearest to that of HSE06's largest.", "DD-PBE0": {"overlap_of_the_atoms'_spins": 0.95, "shells_with_the_same_sign_of_a": "8 of 8", "same_strongest_shell": true, "mean_change_in_the_largest_principal_value_percent": 6}, "r²SCAN": {"overlap_of_the_atoms'_spins": 0.97, "shells_with_the_same_sign_of_a": "8 of 8", "same_strongest_shell": true, "mean_change_in_the_largest_principal_value_percent": 3}, "PBEsol": {"overlap_of_the_atoms'_spins": 0.9, "shells_with_the_same_sign_of_a": "8 of 8", "same_strongest_shell": true, "mean_change_in_the_largest_principal_value_percent": 10}}, "host_crystal": {"space_group": "F-43m", "primitive_cell_Å": ["2.8340 -2.8341 0.0000", "-2.8340 0.0000 -2.8340", "2.8340 2.8341 0.0000"], "supercell_matrix": [[3, 6, 3], [3, 0, 3], [3, 0, -3]], "nearest_image_Å": 17}, "run_times": ["a rough start in PBEsol or PBEsol+U, an HSE06 relaxation, and the couplings in HSE06 and then in the three other methods, and in PBEsol on a mesh, in VASP (215 atoms): 9,072 s on 32 vCPUs (AMD EPYC)."]}